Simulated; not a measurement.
{"formula": "TaNiGa", "space_group": "F-43m", "property": "spin–orbit splittings at the band edges", "method": {"name": "r²SCAN with spin–orbit coupling", "program": "dft", "known_error": "In our tests on 11 semiconductors with no atom heavier than tellurium, r²SCAN's split-off energies were typically 5% under the measured ones (in Carrier and Wei, arXiv:cond-mat/0403409), while its gaps are usually too narrow, and its spin splittings have had only one test against measurement (Sakano et al., arXiv:1205.3005)."}, "notes": ["The bands, and so the gap, were made self-consistent with spin–orbit coupling, with no atom moved.", "Coordinates of k are in the reciprocal axes of the conventional cell.", "The remaining notes are on the crystal's structure and ground state.", "In an intermetallic compound, boride, carbide or silicide of a transition metal, the gap in r²SCAN can be too wide as well as too narrow.", "With spin–orbit coupling a gap in r²SCAN is usually too narrow, so it needn't be nearer the real one than the gap without."], "values": {"r²SCAN_gap_without_the_coupling_eV": 0.54, "r²SCAN_gap_with_the_coupling_eV": 0.37, "valence_top_at": "X", "conduction_bottom_at": "near k = (0.99, 0.01, 0.01)", "valence_spin_splitting_meV": 0, "valence_spin_splitting_coefficient_α_eV_Å": 0.05, "conduction_spin_splitting_meV": 7, "conduction_spin_splitting_coefficient_α_eV_Å": 0.33}, "structure": {"cell": {"a": 5.699}, "sites": [["Ta", "4a", 0, 0, 0], ["Ni", "4c", 0.25, 0.25, 0.25], ["Ga", "4b", 0.5, 0.5, 0.5]], "relaxed_in": "r²SCAN", "starting_structure": "a calculated one from the Alexandria database"}, "ground_state": {"method": "r²SCAN", "program": "dft", "energy_above_hull_meV_per_atom": 0, "magnetic_order": "none"}, "notes_on_the_results": {"notes": ["Without the coupling, neither edge is a threefold level that lies clear of the other bands, so no split-off energy is given.", "Spins at the valence edge: the band's two branches lie within 1 meV of each other. Near X they part by 2αk, with a linear coefficient α of 0.05 eV Å across [1 0 0] and next to nothing along it. The two branches carry next to no spin.", "Spins at the conduction edge: the band's two branches lie 7.1 meV apart. The edge lies 0.013 Å⁻¹ from X, where time reversal makes them meet, and 1.6 meV lower than the band there. Near X they part by 2αk, with a linear coefficient α of 0.33 eV Å across [1 0 0] and next to nothing along it. The spins turn the opposite way to k as k goes round the point, in Dresselhaus's pattern. Their component along any one axis makes up at most 50% of their squared length, with each direction of k weighted by its splitting squared. The points that are equivalent to it, or nearly, have other axes, and over them all the share is 33%. Rashba's pattern makes up 0% of the spins' squared length, with the same weights."]}, "run_times": {"this_property": ["r²SCAN+SOC single point with band energies (3 atoms, 7×7×7 k-mesh, with a search for the band edges over many further k-points): 9 s on 4 vCPUs (AMD EPYC)."]}}